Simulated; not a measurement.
{"formula": "RbIrCl6", "space_group": "R-3m", "property": "band gap", "method": {"name": "HSE06, without phonons or spin–orbit coupling", "program": "dft", "known_error": "In our one test on a magnet of a 4d or 5d metal HSE06's gap was about 2 eV wider than the measured one, and in 44 magnetic insulators of 3d metals it missed by 0.7 eV on average."}, "notes": ["Whether the gap is direct is judged in the zone of the magnetic cell, which is twice as large as the crystal's primitive cell and folds its bands.", "HSE06 with spin–orbit coupling isn't set up here for magnets.", "Spin–orbit coupling, which is left out, may change this gap.", "An atomic sphere holds only a third to three quarters of a 4d or 5d ion's spin.", "The remaining notes are on the crystal's structure and ground state.", "r²SCAN+rVV10 can choose the wrong magnetic order, or give one to a crystal that really has none."], "caution": "The crystal's structure or ground state is in some doubt; see the notes after the results.", "structure": {"cell": {"a": 9.279, "c": 8.381}, "sites": [["Rb", "3a", 0, 0, 0], ["Ir", "3b", 0, 0, 0.5], ["Cl", "18h", 0.1164, 0.8836, 0.6598]], "relaxed_in": "r²SCAN+rVV10", "starting_structure": "a calculated one, made by putting other elements into a structure from the Materials Project or the Crystallography Open Database and relaxing it with the learned potential PET-OMat"}, "values": {"band_gap_eV": 1.14, "gap_type": "indirect", "least_direct_gap_eV": 1.24, "band_gap_with_spin_orbit_eV": null, "sizes_of_the_largest_moments_within_atomic_spheres_μB": {"Ir": 0.99}}, "ground_state": {"method": "r²SCAN+rVV10", "program": "dft", "energy_above_hull_meV_per_atom": 35, "band_gap_eV": 0.29, "magnetic_order": "antiferromagnetic"}, "notes_on_the_results": {"notes": ["The remaining notes are on the crystal's structure and ground state.", "The ground state leaves out spin–orbit coupling, which is strong on Ir, and can change or remove the moments, and with them the order and any gap.", "By the formula's charges, its Ir has four 5d electrons, and in an octahedron spin–orbit coupling usually leaves such an ion with no moment (J = 0). So the real crystal may well have no moments on Ir, and no order of them. In our tests K₂OsBr₆ and Ba₂YIrO₆ kept their moments even with the coupling, though both are really non-magnetic (Warzanowski et al., doi:10.1103/PhysRevB.108.125120, 2023; and Hammerath et al., arXiv:1707.06027, 2017).", "A further run with spin–orbit coupling ended with markedly other moments than the ground state's, which may or may not be the coupling's doing."]}, "run_times": {"this_property": ["HSE06 single point with band energies, 2 runs (16 atoms, 3×3×3 k-mesh, spin-polarised): 46 s (bands at 6 k-points) and 95 s (bands at 5 k-points) on 16 vCPUs."]}}